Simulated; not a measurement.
{"formula": "CsRbThCl6", "space_group": "P-31c", "property": "spin–orbit splittings at the band edges", "method": {"name": "r²SCAN with spin–orbit coupling", "program": "dft", "known_error": "In our tests on 11 semiconductors with no atom heavier than tellurium, r²SCAN's split-off energies were typically 5% under the measured ones (in Carrier and Wei, arXiv:cond-mat/0403409), while its gaps are usually too narrow, and its spin splittings have had only one test against measurement (Sakano et al., arXiv:1205.3005)."}, "notes": ["The bands, and so the gap, were made self-consistent with spin–orbit coupling, with no atom moved.", "The crystal has an inversion, which with time reversal keeps every level twofold, so no band's spins are split.", "Coordinates of k are in the reciprocal axes of the conventional cell.", "The remaining notes are on the crystal's structure and ground state.", "The gap of a halide in r²SCAN+rVV10 is typically 25 to 35% too narrow, by our tests."], "values": {"r²SCAN_gap_without_the_coupling_eV": 5.3, "r²SCAN_gap_with_the_coupling_eV": 5.23, "valence_top_at": "near k = (0.67, −0.33, 0.33)", "conduction_bottom_at": "M", "valence_spin_splitting_meV": 0, "valence_spin_splitting_coefficient_α_eV_Å": 0, "conduction_spin_splitting_meV": 0, "conduction_spin_splitting_coefficient_α_eV_Å": 0}, "structure": {"cell": {"a": 8.142, "c": 12.237}, "sites": [["Cs", "2b", 0, 0, 0], ["Rb", "2c", "1/3", "2/3", 0.25], ["Th", "2d", "2/3", "1/3", 0.25], ["Cl", "12i", 0.0539, 0.3991, 0.6266]], "relaxed_in": "r²SCAN+rVV10", "starting_structure": "a calculated one from the Alexandria database"}, "ground_state": {"method": "r²SCAN+rVV10", "program": "dft", "energy_above_hull_meV_per_atom": 87, "magnetic_order": "none"}, "notes_on_the_results": {"notes": ["Without the coupling, neither edge is a threefold level that lies clear of the other bands, so no split-off energy is given."]}, "run_times": {"this_property": ["r²SCAN single point, 2 runs (18 atoms): 25 s (18 k-points) and 41 s (75 k-points) on 4 vCPUs (Intel Xeon).", "r²SCAN single point with band energies, 2 runs (18 atoms, 18 k-points): 11 s (bands at 34 k-points) and 20 s (bands at 24 k-points) on 16 vCPUs.", "r²SCAN+SOC single point with band energies (18 atoms, 18 k-points, with a search for the band edges over many further k-points): 26 s on 16 vCPUs (Intel Xeon).", "Together these used 20 vCPU-minutes."]}}